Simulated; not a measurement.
{"formula": "MgSi16O32", "space_group": "P2/m", "property": "band gap under pressure", "method": {"name": "r²SCAN, from cells of slightly less and more volume with the shape and atoms relaxed, at 0 K", "program": "dft", "known_error": "In our tests of r²SCAN on nine mostly stiff crystals without moments, the gap's dE/d ln V was on average 1.0 eV from the measured one and its dE/dP 7 meV per GPa, though a soft crystal's error per GPa can be many times that."}, "notes": ["The remaining notes are on the crystal's structure and ground state.", "The gap in r²SCAN is typically 20 to 30% too narrow, by our tests."], "caution": "Some of these results are doubtful; see the notes after them.", "structure": {"cell": {"a": 9.867, "b": 8.345, "c": 10.042, "beta": 90.14}, "sites": [["Mg", "1a", 0, 0, 0], ["Si", "4o", 0.1383, 0.1877, 0.6545], ["Si", "4o", 0.1558, 0.3127, 0.3689], ["Si", "4o", 0.3451, 0.3128, 0.8671], ["Si", "4o", 0.3637, 0.1878, 0.1556], ["O", "2m", 0.1714, 0, 0.6365], ["O", "2m", 0.3323, 0, 0.1365], ["O", "2n", 0.1258, 0.5, 0.344], ["O", "2n", 0.3748, 0.5, 0.8424], ["O", "4o", 0.0233, 0.2104, 0.3274], ["O", "4o", 0.1899, 0.284, 0.5245], ["O", "4o", 0.2144, 0.2575, 0.7835], ["O", "4o", 0.2833, 0.2561, 0.282], ["O", "4o", 0.3166, 0.284, 0.0237], ["O", "4o", 0.4755, 0.2105, 0.8202]], "relaxed_in": "r²SCAN", "starting_structure": "a calculated one from the Materials Project"}, "values": {"gap_slope_with_pressure_meV_per_GPa": null, "gap_slope_with_log_volume_eV": null, "least_direct_gap_slope_with_log_volume_eV": null, "hydrostatic_bulk_modulus_GPa": null}, "ground_state": {"method": "r²SCAN", "program": "dft", "energy_above_hull_meV_per_atom": 87, "band_gap_eV": 2.82, "magnetic_order": "none"}, "notes_on_the_results": {"notes": ["Under pressure the structure rearranges, with atoms moving by up to 0.16 Å, so the numbers that follow may be far off, and don't count as results. With 2% less and more volume (steps of 0.02 in ln V), and the shape and atoms relaxed, the pressure changes by +0.36 and −0.38 GPa, which is a bulk modulus of 18.5 GPa. Each 1% of volume changes a by 0.76%, b by 0.25% and c by −0.01%, and the angles too. The r²SCAN gap changes by −55 meV when squeezed and by +58 meV when stretched, so dE/d ln V is 2.83 eV and dE/dP is −153.3 meV per GPa. The least direct gap changes by −49 meV when squeezed and by +53 meV when stretched, so its dE/d ln V is 2.56 eV and its dE/dP is −138.5 meV per GPa."]}, "run_times": {"this_property": ["r²SCAN relaxation in a fixed cell, 9 runs (49 atoms, 54 k-points): from 31 s (1 step) to 2.0 min (9 steps) on 16 vCPUs (AMD EPYC), summing to 11 min.", "r²SCAN single point with band energies, 3 runs (49 atoms, 18 k-points): from 22 s (bands at 35 k-points) to 26 s (bands at 48 k-points) on 16 vCPUs (AMD EPYC), summing to 73 s.", "Together these used 3.2 vCPU-hours."]}}